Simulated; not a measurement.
{"title": "Ligand exchange on a hydrogen-ended face, on Si₀.₅Ge₀.₅(100)-(2×1), with one H on each dimer atom: ZrCp(NMe₂)₃ binds at Si–H and loses NMe₂ as HNMe₂", "sort": "ligand exchange on a hydrogen-ended face", "process": "Steps of this sort occur in a precursor's half-cycle of atomic layer deposition. These molecules and this surface are one of many combinations that were calculated for comparison, and need not be a working process.", "equation": "Si–H* + ZrCp(NMe₂)₃ → Si–Zr(C₅H₅)(NMe₂)₂* + HNMe₂", "notation": "A star marks what is bound to the surface. Cp is cyclopentadienyl and NMe₂ is dimethylamido.", "surface": "Si₀.₅Ge₀.₅(100)-(2×1), with one H on each dimer atom", "molecules": ["ZrCp(NMe₂)₃, (cyclopentadienyl)tris(dimethylamido)zirconium", "HNMe₂, dimethylamine"], "series": [{"series": "on several surfaces: ZrCp(NMe₂)₃ binds at X–H and loses NMe₂ as HNMe₂", "what_changes": "the surface", "here": "Si₀.₅Ge₀.₅(100)-(2×1), with one H on each dimer atom"}, {"series": "on Si₀.₅Ge₀.₅(100)-(2×1), with one H on each dimer atom: a precursor of Zr binds at Si–H and loses NMe₂ as HNMe₂", "what_changes": "the rest of the precursor", "here": "ZrCp(NMe₂)₃"}], "method": {"slab": "The slab was cut from the bulk crystal, with 7 atomic layers and an H-capped back. The lowest 2 layers and their H are held. The cell has r²SCAN+rVV10's own lattice constants. The alloy is one random arrangement, with each layer half Ge and every dimer Si–Ge, whereas Ge gathers at a real face. For this record DFT relaxed all but the 32 held atoms of the slab's 80 (Ge₂₈Si₂₈H₂₄), in a periodic cell of 11.07 by 11.07 Å at 90° (1.22 nm²) that is 30 Å high.", "dft": "Plane-wave PAW DFT in our DFT code, with a cutoff of 510 eV (around which the plane waves fade out), a 2×2 mesh of k-points shifted from Γ by 0.5 and 0.5 of a step, Gaussian smearing of 0.01 eV and a dipole correction. Each gas is one molecule in a box, at the same cutoff. Structures were converged on r²SCAN+rVV10's own forces, to 0.03 eV/Å unless a doubt says otherwise, by our optimiser, in which a learned potential only chooses the next point. Each energy is then a single point with a search for lower electronic states, magnetic ones included. The values in HSE06-D3(BJ), rev-vdW-DF2, RPBE and ωB97M-V are such single points on r²SCAN+rVV10's structures, and not those methods' own minima or saddles. RPBE has no dispersion term, so can put a state that dispersion binds, as it does a large adsorbed molecule, far too high.", "search": "Paths were searched with the potential PET-MAD (PET-MAD-S 1.6, learned from r²SCAN without spin), with D3(BJ) added. From 6 choices of reacting atoms it relaxed 224 poses with the bonds half made, tried to climb from 35 of them to saddles, and drove the bonds from 20 other starts, and found 5 paths, repeats included. The choices were of these sorts: at a SiH bonded to three Ge, with that group's own hydrogen; at a SiH bonded to two Ge and one Si, with that group's own hydrogen; at a SiH bonded to one Ge and two Si, with that group's own hydrogen. A second learned potential made 162 further searches for saddles and relaxed 200 poses of the adsorbed gas. The path that is given began as the second potential's proposal. 4 of the lowest paths were then tried in DFT. The record gives one that runs downhill from the gas if there is one, and otherwise the lowest, preferring those without side reactions. Each saddle has a negative curvature in DFT, and was followed down on both sides. A lower path, or another reaction altogether, may exist. Any barrier between the gas and the path's start wasn't searched for in DFT.", "zero_point_terms": "They are harmonic, from the vibrations of 16 atoms at and around the reacting bonds, with all the others held. Each is for r²SCAN+rVV10's own states, and needn't suit a method whose value is between others. None is given for a value whose free molecule isn't wholly among those atoms.", "warnings": "The optimiser's points go through the program's interface for dynamics, which can warn of a trajectory's energy whenever the search jumps to an unrelated structure. A real change of electronic state at a given structure shows against its single point, and is then listed as a doubt."}, "known_errors": ["This sort of step hasn't been checked against measurements. Where 17 of our saddles' energies from the gas were set against experiments, mostly for small molecules on silicon and metals, r²SCAN+rVV10 was off by 0.38 eV on average (70% of their mean size), and too low in 16. On the same structures the error was 0.30 eV (55%) in rev-vdW-DF2, 0.28 eV (51%) in RPBE.", "In 97 random steps of this kind, searched with one potential, a second search with twice the tries found a path more than 0.1 eV lower, or one with no barrier, in 16, where barriers averaged 0.9 eV. Three slower ones hadn't ended, and neither search can find a mechanism that wasn't among its routes.", "On our structures, mostly of non-metals, VASP's single points repeated 133 of r²SCAN+rVV10's barriers to 0.008 eV on average (1% of their mean size), and 159 reaction energies to 0.012 eV (1%). A finer k-mesh moved such values by under 0.01 eV on average (under 1%), and by 0.17 eV at most.", "Energies are electronic ones, extrapolated to no smearing, with no zero-point, thermal or entropy terms and no spin–orbit coupling. They hold for this slab and coverage, and the slab's size wasn't varied for this case."], "doubts": ["Some of these results are doubtful; see the notes after them."], "reacting_bonds": {"site_and_mechanism": "at a SiH bonded to three Ge, with that group's own hydrogen", "bonds_to_form": ["H77–N102", "Zr81–Si53"], "bonds_to_break": ["Si53–H77"], "bonds_free_to_break_or_stay": ["Zr81–N102"]}, "outcome": "One saddle was found on the path.", "values": [{"quantity": "barrier", "definition": "The energy of the saddle less that of the adsorbed complex. The path itself starts 0.05 eV above the latter, and no barrier between those two was calculated.", "eV": {"r²SCAN+rVV10": 0.52, "HSE06-D3(BJ)": 0.5, "rev-vdW-DF2": 0.51, "RPBE": 0.73, "ωB97M-V": 0.74}, "agreement": "The slab's 4 methods with dispersion span 0.24 eV, or 46% of r²SCAN+rVV10's value.", "zero_point_term_to_add_eV": {"r²SCAN+rVV10": -0.03}}, {"quantity": "saddle's energy from the gas", "definition": "The energy of the saddle less that of the reactants apart. It's negative where the saddle lies below the gas's level.", "eV": {"r²SCAN+rVV10": -0.15, "HSE06-D3(BJ)": -0.31, "rev-vdW-DF2": -0.11, "RPBE": 1.23, "ωB97M-V": -0.05}, "agreement": "The slab's 4 methods with dispersion agree on the sign, and span 0.26 eV, or 173% of r²SCAN+rVV10's value. RPBE, without dispersion, has the opposite sign to r²SCAN+rVV10."}, {"quantity": "reverse barrier", "definition": "The energy of the saddle less that of the path's end.", "eV": {"r²SCAN+rVV10": 0.57, "HSE06-D3(BJ)": 0.68, "rev-vdW-DF2": 0.5, "RPBE": -0.02, "ωB97M-V": 0.87}, "agreement": "The slab's 4 methods with dispersion span 0.37 eV, or 65% of r²SCAN+rVV10's value.", "zero_point_term_to_add_eV": {"r²SCAN+rVV10": -0.21}}, {"quantity": "largest rise", "definition": "Each method's own largest rise from one state to a later one, between the reactants and the products, among the states that it calculated. In r²SCAN+rVV10 it's from the adsorbed complex to the saddle.", "eV": {"r²SCAN+rVV10": 0.52, "HSE06-D3(BJ)": 0.5, "rev-vdW-DF2": 0.51, "RPBE": 1.25, "ωB97M-V": 0.74}, "agreement": "The slab's 4 methods with dispersion span 0.24 eV, or 46% of r²SCAN+rVV10's value.", "zero_point_term_to_add_eV": {"r²SCAN+rVV10": -0.03}}, {"quantity": "adsorption energy", "definition": "The energy of the adsorbed complex less that of the reactants apart. It's negative where the gas binds, before it reacts. Only places near the reacting sites were searched.", "eV": {"r²SCAN+rVV10": -0.67, "HSE06-D3(BJ)": -0.81, "rev-vdW-DF2": -0.62, "RPBE": 0.5, "ωB97M-V": -0.8}, "agreement": "The slab's 4 methods with dispersion agree on the sign, and span 0.19 eV, or 28% of r²SCAN+rVV10's value. RPBE, without dispersion, has the opposite sign to r²SCAN+rVV10."}, {"quantity": "reaction energy", "definition": "The energy of the products apart less that of the reactants apart. It's negative where the step releases energy. The surface after was relaxed from this path's end, and may not be in its lowest form.", "eV": {"r²SCAN+rVV10": -0.28, "HSE06-D3(BJ)": -0.61, "rev-vdW-DF2": -0.25, "RPBE": 0.63, "ωB97M-V": -0.39}, "agreement": "The slab's 4 methods with dispersion agree on the sign, and span 0.36 eV, or 129% of r²SCAN+rVV10's value. RPBE, without dispersion, has the opposite sign to r²SCAN+rVV10."}, {"quantity": "reaction energy before anything leaves", "definition": "The energy of the path's end less that of the reactants apart.", "eV": {"r²SCAN+rVV10": -0.72, "HSE06-D3(BJ)": -0.99, "rev-vdW-DF2": -0.62, "RPBE": 1.25, "ωB97M-V": -0.92}, "agreement": "The slab's 4 methods with dispersion agree on the sign, and span 0.37 eV, or 51% of r²SCAN+rVV10's value. RPBE, without dispersion, has the opposite sign to r²SCAN+rVV10."}, {"quantity": "desorption energy of what leaves", "definition": "The energy of the products apart less that of the path's end. It includes the surface's relaxation afterwards, and no barrier to it was searched for.", "eV": {"r²SCAN+rVV10": 0.44, "HSE06-D3(BJ)": 0.38, "rev-vdW-DF2": 0.37, "RPBE": -0.62, "ωB97M-V": 0.53}, "agreement": "The slab's 4 methods with dispersion agree on the sign, and span 0.16 eV, or 36% of r²SCAN+rVV10's value. RPBE, without dispersion, has the opposite sign to r²SCAN+rVV10.", "zero_point_term_to_add_eV": {"r²SCAN+rVV10": -0.08}}], "rate_constants": {"about": "log₁₀ of rates in s⁻¹ over one saddle at one site, by harmonic transition-state theory. Each takes its method's energies, and r²SCAN+rVV10's quantum vibrations of the atoms that the zero-point terms cover, with those under 50 cm⁻¹ raised to that. The spread is that of the methods with dispersion. It isn't the whole error, since tunnelling, other paths, anharmonic motion and the other atoms' entropy are left out. None is given where a barrier is too low for the theory, or from a molecule that the method binds by under 3kT. They haven't been checked against measurements, and aren't rates of growth or etching.", "tables": [{"of": "From the adsorbed complex over the saddle. The molecule can desorb instead, so this doesn't rank gases by how readily they react.", "rates": [{"celsius": 100, "log10_per_second": {"r²SCAN+rVV10": 5.7, "HSE06-D3(BJ)": 6.0, "rev-vdW-DF2": 6.0, "RPBE": null, "ωB97M-V": 2.8}, "spread_in_decades": 3.2}, {"celsius": 200, "log10_per_second": {"r²SCAN+rVV10": 7.2, "HSE06-D3(BJ)": 7.4, "rev-vdW-DF2": 7.3, "RPBE": null, "ωB97M-V": 4.8}, "spread_in_decades": 2.6}, {"celsius": 300, "log10_per_second": {"r²SCAN+rVV10": 8.1, "HSE06-D3(BJ)": 8.3, "rev-vdW-DF2": 8.2, "RPBE": null, "ωB97M-V": 6.2}, "spread_in_decades": 2.1}, {"celsius": 400, "log10_per_second": {"r²SCAN+rVV10": 8.8, "HSE06-D3(BJ)": 8.9, "rev-vdW-DF2": 8.9, "RPBE": null, "ωB97M-V": 7.1}, "spread_in_decades": 1.8}]}, {"of": "Backwards from the path's end over the saddle. The molecule can desorb instead, so this doesn't rank gases by how readily they react.", "rates": [{"celsius": 100, "log10_per_second": {"r²SCAN+rVV10": 7.9, "HSE06-D3(BJ)": 6.5, "rev-vdW-DF2": 8.9, "RPBE": null, "ωB97M-V": 3.9}, "spread_in_decades": 5.0}, {"celsius": 200, "log10_per_second": {"r²SCAN+rVV10": 9.0, "HSE06-D3(BJ)": 7.9, "rev-vdW-DF2": 9.8, "RPBE": null, "ωB97M-V": 5.9}, "spread_in_decades": 3.9}, {"celsius": 300, "log10_per_second": {"r²SCAN+rVV10": 9.8, "HSE06-D3(BJ)": 8.9, "rev-vdW-DF2": 10.4, "RPBE": null, "ωB97M-V": 7.2}, "spread_in_decades": 3.2}, {"celsius": 400, "log10_per_second": {"r²SCAN+rVV10": 10.3, "HSE06-D3(BJ)": 9.5, "rev-vdW-DF2": 10.8, "RPBE": null, "ωB97M-V": 8.1}, "spread_in_decades": 2.7}]}]}, "notes": ["A separate search over sites and conformers found no product of this equation alone that lies more than 0.05 eV below this path's.", "HSE06-D3(BJ)'s values are less sure, since the program warned of the saddle and the path's end (dispersion reference change)."], "states": {"about": "All of these are r²SCAN+rVV10's, unless a key names another method. An atom's number is its place in the cell, and a bonded neighbour is any atom within about 1.3 times the sum of the covalent radii, which at a saddle can be a mere contact. Energies count from the surface before the step, with any arriving gas far away. An imaginary wavenumber is from DFT's curvature along a direction that the optimiser's model gave, so its size is a lower limit. Stiff vibrations are the harmonic ones above 1300 cm⁻¹, of the atoms around the reacting bonds alone. Bader's charges are left out where their basins were doubtful, and on a slab with covalent bonds between like atoms, where their signs can mislead. Löwdin's are on another scale, and are too positive by the electrons that their orbitals miss, as their mean shows. A slab's gap and edges are those of the whole thin slab at its k-points, surface states and underside included, so they aren't the material's own. Those points omit Γ, so they can overstate even the slab's gap, and serve only to compare states. Where a molecule has no bound empty level, its LUMO is a state of its box. The dipole is the whole cell's, and is positive where its positive end is on top.", "in_order": [{"state": "the surface before the step", "is": "a minimum", "lengths_Å": {"Si53–H77": 1.49}, "stiff_vibrations_per_cm": [2062, 2160], "bonded_neighbours_Å": {"Si53": "H77 1.49, Ge46 2.38, Ge45 2.39, Ge50 2.44", "H77": "Si53 1.49"}, "loewdin_charges_e": {"Si53": 0.23, "H77": -0.05, "mean of all atoms": 0.03}, "gap_eV": {"r²SCAN+rVV10": 1.68, "HSE06-D3(BJ)": 2.07}, "band_edges_from_the_vacuum_eV": {"r²SCAN+rVV10": {"highest_filled": -5.06, "lowest_empty": -3.38}, "HSE06-D3(BJ)": {"highest_filled": -5.27, "lowest_empty": -3.2}}, "dipole_e_Å": 0.01}, {"state": "the arriving gas", "is": "a molecule of ZrC₁₁H₂₃N₃", "lengths_Å": {"Zr81–N102": 2.07}, "bonded_neighbours_Å": {"Zr81": "N111 2.06, N93 2.06, N102 2.07, C85 2.54, C86 2.56, C84 2.57, C83 2.59, C82 2.59", "N102": "C101 1.44, C103 1.45, Zr81 2.07"}, "loewdin_charges_e": {"Zr81": 1.32, "N102": -0.43, "mean of all atoms": 0.04}, "homo_lumo_gap_eV": {"r²SCAN+rVV10": 3.54, "HSE06-D3(BJ)": 4.41}}, {"state": "the adsorbed complex", "is": "a minimum off the path, the lowest that was found with the gas whole, which may lie at another site", "energy_eV": -0.67, "lengths_Å": {"Zr81–N102": 2.06, "N93–H73": 2.44, "Zr81–H73": 3.28}, "bonded_neighbours_Å": {"H73": "Si49 1.49", "Zr81": "N102 2.06, N111 2.07, N93 2.09, C86 2.51, C85 2.53, C82 2.54, C84 2.58, C83 2.59", "N93": "C94 1.44, C92 1.45, Zr81 2.09", "N102": "C101 1.45, C103 1.45, Zr81 2.06"}, "loewdin_charges_e": {"H73": -0.05, "Zr81": 1.32, "N93": -0.42, "N102": -0.41, "mean of all atoms": 0.03}, "gap_eV": {"r²SCAN+rVV10": 1.52, "HSE06-D3(BJ)": 2.07}, "dipole_e_Å": 0.18}, {"state": "the path's start", "is": "a minimum", "energy_eV": -0.63, "lengths_Å": {"H77–N102": 2.49, "Zr81–Si53": 4.83, "Si53–H77": 1.49, "Zr81–N102": 2.09}}, {"state": "the saddle", "is": "a saddle", "energy_eV": -0.15, "lengths_Å": {"H77–N102": 1.36, "Zr81–Si53": 4.52, "Si53–H77": 1.8, "Zr81–N102": 2.2}, "angles_deg": {"Si53–H77–N102": 163, "Zr81–N102–H77": 106, "H77–Si53–Zr81": 19, "N102–Zr81–Si53": 39}, "imaginary_wavenumber_per_cm": 977, "bonded_neighbours_Å": {"Si53": "H77 1.80, Ge46 2.40, Ge45 2.42, Ge50 2.46", "H77": "Si53 1.80", "Zr81": "N111 2.03, N93 2.04, N102 2.20, C84 2.51, C85 2.53, C83 2.54, C86 2.59, C82 2.60, C92 2.83, C112 2.87", "N102": "C103 1.47, C101 1.47, Zr81 2.20"}, "loewdin_charges_e": {"Si53": -0.07, "H77": 0.11, "Zr81": 1.33, "N102": -0.39, "mean of all atoms": 0.03}, "gap_eV": {"r²SCAN+rVV10": 1.67, "HSE06-D3(BJ)": 2.06}, "dipole_e_Å": 0.97}, {"state": "the path's end", "is": "a minimum", "energy_eV": -0.72, "lengths_Å": {"H77–N102": 1.02, "Zr81–Si53": 3.15, "Si53–H77": 2.77, "Zr81–N102": 2.37}, "bonded_neighbours_Å": {"Si53": "Ge45 2.44, Ge46 2.45, Ge50 2.49, Zr81 3.15", "H77": "N102 1.02", "Zr81": "N111 2.05, N93 2.10, N102 2.37, C83 2.51, C84 2.52, C85 2.56, C82 2.56, C86 2.59, Si53 3.15", "N102": "H77 1.02, C103 1.47, C101 1.48, Zr81 2.37"}, "loewdin_charges_e": {"Si53": -0.2, "H77": 0.31, "Zr81": 1.28, "N102": -0.32, "mean of all atoms": 0.03}, "gap_eV": {"r²SCAN+rVV10": 1.63, "HSE06-D3(BJ)": 2.02}, "dipole_e_Å": 0.76}, {"state": "the surface after the step", "is": "a minimum", "lengths_Å": {"Zr81–Si53": 2.85}, "stiff_vibrations_per_cm": [2033], "bonded_neighbours_Å": {"Si53": "Ge46 2.42, Ge45 2.43, Ge50 2.47, Zr81 2.85", "Zr81": "N111 2.01, N93 2.04, C82 2.50, C83 2.51, C86 2.52, C85 2.56, C84 2.57, C112 2.68, Si53 2.85"}, "loewdin_charges_e": {"Si53": -0.17, "Zr81": 1.18, "mean of all atoms": 0.03}, "gap_eV": {"r²SCAN+rVV10": 1.66, "HSE06-D3(BJ)": 2.05}, "band_edges_from_the_vacuum_eV": {"r²SCAN+rVV10": {"highest_filled": -4.21, "lowest_empty": -2.55}, "HSE06-D3(BJ)": {"highest_filled": -4.42, "lowest_empty": -2.36}}, "dipole_e_Å": 0.59}, {"state": "the leaving gas", "is": "a molecule of C₂H₇N", "lengths_Å": {"H77–N102": 1.01}, "bonded_neighbours_Å": {"H77": "N102 1.01", "N102": "H77 1.01, C103 1.45, C101 1.45"}, "loewdin_charges_e": {"H77": 0.31, "N102": -0.41, "mean of all atoms": 0.04}, "homo_lumo_gap_eV": {"r²SCAN+rVV10": 5.15, "HSE06-D3(BJ)": 5.6}}]}, "structures": {"about": "Positions in Å of the reacting groups and the atoms that hold them, with the vacuum along +z. The slab is periodic in its plane, so two bonded atoms may be printed a cell apart. The minima and saddles are r²SCAN+rVV10's.", "the path's start": "Ge45 9.63 4.24 13.87; Ge46 12.35 6.98 13.93; Ge50 8.79 7.79 15.12; Si53 10.52 6.06 15.14; H77 10.83 5.70 16.55; Zr81 10.86 4.67 19.75; C82 8.86 5.87 20.88; C83 8.57 4.49 20.88; C84 8.39 4.07 19.54; C85 8.59 5.20 18.71; C86 8.87 6.31 19.54; H87 9.05 6.48 21.75; H88 8.49 3.85 21.75; H89 8.17 3.07 19.21; H90 8.54 5.21 17.63; H91 9.06 7.32 19.20; C92 13.14 4.44 21.53; N93 11.69 4.55 21.63; C94 11.28 4.65 23.01; H95 13.65 5.33 21.94; H96 13.51 3.56 22.08; H97 13.46 4.33 20.49; H98 10.20 4.74 23.09; H99 11.73 5.53 23.50; H100 11.59 3.77 23.59; C101 13.22 5.53 17.88; N102 12.10 5.97 18.67; C103 11.99 7.41 18.64; H104 13.14 5.86 16.83; H105 14.17 5.93 18.26; H106 13.29 4.44 17.87; H107 12.95 7.89 18.86; H108 11.67 7.78 17.65; H109 11.27 7.78 19.38; C110 11.88 1.63 19.55; N111 11.35 2.84 18.96; C112 10.89 2.62 17.60; H113 12.20 1.82 20.57; H114 12.74 1.25 18.97; H115 11.13 0.83 19.57; H116 11.71 2.30 16.94; H117 10.11 1.84 17.55; H118 10.47 3.54 17.17", "the saddle": "Ge45 9.67 4.28 13.91; Ge46 12.29 6.95 13.93; Ge50 8.83 7.75 15.13; Si53 10.57 6.03 15.33; H77 11.09 5.82 17.04; Zr81 10.71 4.57 19.61; C82 8.74 5.79 20.77; C83 8.50 4.40 20.83; C84 8.29 3.94 19.50; C85 8.43 5.05 18.64; C86 8.70 6.19 19.42; H87 8.94 6.44 21.62; H88 8.47 3.79 21.72; H89 8.07 2.93 19.20; H90 8.34 5.04 17.56; H91 8.83 7.19 19.04; C92 13.04 4.48 21.22; N93 11.61 4.67 21.43; C94 11.32 4.91 22.82; H95 13.62 5.37 21.48; H96 13.42 3.63 21.81; H97 13.25 4.25 20.16; H98 10.24 5.02 22.98; H99 11.81 5.81 23.19; H100 11.66 4.07 23.45; C101 13.09 5.45 17.69; N102 11.78 5.88 18.21; C103 11.81 7.33 18.46; H104 13.32 5.97 16.75; H105 13.89 5.66 18.40; H106 13.07 4.37 17.48; H107 12.74 7.62 18.95; H108 11.73 7.88 17.52; H109 10.98 7.63 19.10; C110 11.85 1.54 19.44; N111 11.28 2.75 18.90; C112 10.83 2.59 17.53; H113 12.17 1.70 20.47; H114 12.71 1.21 18.85; H115 11.12 0.72 19.43; H116 11.66 2.33 16.86; H117 10.06 1.81 17.43; H118 10.39 3.52 17.14", "the path's end": "Ge45 9.65 4.32 13.91; Ge46 12.25 6.91 14.00; Ge50 8.83 7.78 15.10; Si53 10.52 5.98 15.47; H77 12.28 7.28 17.17; Zr81 10.83 5.21 18.50; C82 9.84 6.92 20.14; C83 9.30 5.64 20.44; C84 8.47 5.26 19.36; C85 8.51 6.28 18.39; C86 9.35 7.31 18.87; H87 10.50 7.49 20.77; H88 9.49 5.07 21.33; H89 7.92 4.33 19.27; H90 7.99 6.28 17.45; H91 9.59 8.23 18.35; C92 13.00 3.41 19.79; N93 12.14 4.56 20.02; C94 12.35 5.03 21.37; H95 14.06 3.67 19.92; H96 12.78 2.61 20.51; H97 12.88 3.01 18.79; H98 11.75 5.91 21.60; H99 13.41 5.30 21.54; H100 12.11 4.25 22.11; C101 13.69 5.87 17.45; N102 12.59 6.71 17.95; C103 13.07 7.62 19.01; H104 14.48 6.48 17.01; H105 14.10 5.30 18.28; H106 13.32 5.18 16.69; H107 13.32 7.03 19.89; H108 13.95 8.17 18.68; H109 12.28 8.33 19.26; C110 9.98 2.29 18.79; N111 10.54 3.28 17.89; C112 11.04 2.63 16.70; H113 9.69 2.73 19.74; H114 10.71 1.49 19.00; H115 9.10 1.80 18.35; H116 11.81 1.89 16.96; H117 10.25 2.10 16.16; H118 11.49 3.36 16.02"}, "notes_on_the_results": {"doubts": ["Another proposed path, which might be lower, came to nothing in DFT. What stays took another site."]}, "run_times": ["search for the step's paths with the learned potential PET-MAD and D3(BJ) (118 atoms): 5,058 s on 16 vCPUs (Intel Xeon).", "first guesses at the step's saddles with the learned potential PET-MAD and D3(BJ) (118 atoms): 536 s on 16 vCPUs (AMD EPYC).", "searches for saddles and their ends with a learned potential, and not DFT, 3 runs (118 atoms): 13 to 56 s each on one shared H100.", "turning groups about their bonds, with no energies: 3 s on 4 vCPUs (Intel Xeon).", "relaxations with a learned potential, and not DFT, 2 runs (108 to 118 atoms): 13 to 36 s each on one shared H100.", "checks of the proposed structures with the learned potential PET-MAD and D3(BJ), 2 runs (118 atoms): 54 to 360 s each on 8 vCPUs (AMD EPYC, Intel Xeon).", "r²SCAN+rVV10 relaxation in our DFT code, with the learned potential PET-MAD choosing the steps, 10 runs (80 to 118 atoms): 56 to 584 s each on 16 vCPUs (AMD EPYC, Intel Xeon).", "r²SCAN+rVV10 single point in our DFT code, with a search for lower electronic states, 13 runs (80 to 118 atoms): 73 to 468 s each on 16 vCPUs (AMD EPYC, AMD EPYC 9755, Intel Xeon).", "r²SCAN+rVV10 relaxation of a molecule in our DFT code, with the learned potential PET-MAD choosing the steps (38 atoms): 77 s on 16 vCPUs (AMD EPYC).", "r²SCAN+rVV10 single point of a molecule in our DFT code, with a search for lower electronic states (38 atoms): 36 s on 16 vCPUs (AMD EPYC).", "r²SCAN+rVV10 search for saddles and their ends in our DFT code, with the learned potential PET-MAD choosing the steps (118 atoms): 4,842 s on 16 vCPUs (AMD EPYC 9755).", "search for the lowest product with the learned potential PET-MAD and D3(BJ) (118 atoms): 622 s on 16 vCPUs (AMD EPYC).", "r²SCAN+rVV10 relaxation of a molecule in our DFT code, with the learned potential PET-MAD choosing the steps, 2 runs (10 atoms): 29 to 60 s each on 8 vCPUs (AMD EPYC, Intel Xeon).", "r²SCAN+rVV10 single point of a molecule in our DFT code, with a search for lower electronic states, 2 runs (10 atoms): 28 to 67 s each on 8 vCPUs (AMD EPYC, Intel Xeon).", "rev-vdW-DF2 single point of a molecule in our DFT code, with a search for lower electronic states (38 atoms): 20 s on 16 vCPUs (AMD EPYC).", "RPBE single point of a molecule in our DFT code, with a search for lower electronic states (38 atoms): 19 s on 16 vCPUs (AMD EPYC).", "HSE06-D3(BJ) single point of a molecule in our DFT code, with a search for lower electronic states (38 atoms): 11 s on one H200.", "ωB97M-V single point of a molecule in our DFT code, with a search for lower electronic states (38 atoms): 24 s on one H200.", "rev-vdW-DF2 single point of a molecule in our DFT code, with a search for lower electronic states (10 atoms): 34 s on 8 vCPUs (Intel Xeon).", "RPBE single point of a molecule in our DFT code, with a search for lower electronic states (10 atoms): 23 s on 8 vCPUs (Intel Xeon).", "HSE06-D3(BJ) single point of a molecule in our DFT code, with a search for lower electronic states (10 atoms): 51 s on 8 vCPUs (Intel Xeon).", "ωB97M-V single point of a molecule in our DFT code, with a search for lower electronic states (10 atoms): 143 s on 8 vCPUs (Intel Xeon).", "rev-vdW-DF2 single point in our DFT code, with a search for lower electronic states (80 atoms): 46 s on 16 vCPUs (AMD EPYC).", "RPBE single point in our DFT code, with a search for lower electronic states (80 atoms): 44 s on 16 vCPUs (AMD EPYC).", "HSE06-D3(BJ) single point in our DFT code, with a search for lower electronic states (80 atoms): 22 s on one H200.", "ωB97M-V single point in our DFT code, with a search for lower electronic states (80 atoms): 53 s on one H200.", "rev-vdW-DF2 single points on 4 structures in our DFT code, with a search for lower electronic states (118 atoms): 507 s on 16 vCPUs (Intel Xeon).", "RPBE single points on 4 structures in our DFT code, with a search for lower electronic states (118 atoms): 571 s on 16 vCPUs (Intel Xeon).", "HSE06-D3(BJ) single points on 4 structures in our DFT code, with a search for lower electronic states (118 atoms): 6,147 s on 16 vCPUs (Intel Xeon).", "a run of our DFT code that needed more memory (108 atoms): 3,158 s on 16 vCPUs (Intel Xeon).", "ωB97M-V single points on 4 structures in our DFT code, with a search for lower electronic states (118 atoms): 15,330 s on 32 vCPUs (Intel Xeon).", "r²SCAN+rVV10 force constants by finite differences in our DFT code, 6 runs (38 to 118 atoms): 297 to 3,821 s each on 16 vCPUs (AMD EPYC, Intel Xeon).", "r²SCAN+rVV10 force constants by finite differences in our DFT code (10 atoms): 163 s on 8 vCPUs (AMD EPYC)."]}